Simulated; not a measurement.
{"formula": "Na2HfBr6", "space_group": "P-31m", "property": "refractive index and optical absorption", "method": {"name": "r²SCAN+rVV10 by independent particles, moved to HSE06's gap, without excitons, local fields, phonons or spin–orbit coupling", "program": "dft", "known_error": "In our tests on 54 crystals with direct gaps over 1.2 eV, it missed the refractive index measured below the gap by 3% on average, while Abbe numbers were about a quarter too high, and absorption near the edge was often only half the measured."}, "notes": ["Local fields would lower the index and the absorption most for light polarised perpendicular to its layers. In our tests on four layered semiconductors, that index less the one within the layers was 0.2 to 0.6 too high, so a large birefringence may be half the real one, and a small one many times too small or of the wrong sign.", "The onsets rest on HSE06's gap, which is too narrow in such halides, and leave out excitons, which lower a real edge and so take back part of that error. In our tests on five, that gap lay from 1.5 eV under the measured edge of absorption to 0.3 above it.", "The remaining notes are on the crystal's structure and ground state.", "The gap of a halide in r²SCAN+rVV10 is typically 25 to 35% too narrow, by our tests.", "With spin–orbit coupling a gap in r²SCAN+rVV10 is usually too narrow, so it needn't be nearer the real one than the gap without."], "caution": "Some of these results are doubtful; see the notes after them.", "values": {"refractive_index_at_long_wavelengths": 1.86, "electronic_permittivity": 3.46, "refractive_index_at_589_nm": 1.91, "refractive_index_at_589_nm_by_polarisation": {"across c": 1.91, "along c": 1.92}, "birefringence_at_long_wavelengths": 0.001, "birefringence_at_589_nm": 0.004, "abbe_number": 22, "onset_of_direct_absorption_at_1_per_μm_eV": 4.47, "onset_above_band_gap_eV": 0.06, "onset_of_direct_absorption_at_10_per_μm_eV": 4.67, "direct_absorption_at_589_nm_per_μm": 0, "efficiency_of_an_ideal_solar_cell_0.5_μm_thick_by_direct_absorption_percent": 0.0}, "structure": {"cell": {"a": 7.066, "c": 6.297}, "sites": [["Na", "2c", "1/3", "2/3", 0], ["Hf", "1a", 0, 0, 0], ["Br", "6k", 0.3009, 0, 0.2435]], "relaxed_in": "r²SCAN+rVV10", "starting_structure": "a guess, made by putting other elements into another crystal's structure, and relaxing or resizing it with learned potentials"}, "ground_state": {"method": "r²SCAN+rVV10", "program": "dft", "energy_above_hull_meV_per_atom": 0, "magnetic_order": "none"}, "notes_on_the_results": {"notes": ["Every transition is moved up by 0.77 eV, which makes the least direct gap 4.45 eV, as in HSE06. The band gap in HSE06 is 4.41 eV, and without phonons nothing is absorbed between the two.", "The transition across r²SCAN+rVV10's least direct gap, at Γ, is weak: its Kane energy 2|p|²/m is 0.67 eV, as a mean over polarisations (0.00 across c and 2.0 along c). The first transition at that point whose mean Kane energy is 1 eV or more lies 0.30 eV higher.", "Some polarisation reaches 1 per μm at 4.45 eV, and at 4.61 eV all of them do, a spread of 0.15 eV. By axis, it is first reached at 4.61 eV across c and 4.45 eV along c.", "Up to 11 eV, the mean ε₂, smoothed by 0.1 eV, has peaks of 5.0 at 5.1 eV, 3.4 at 7.4 eV, 4.8 at 8.8 eV and 4.3 at 10.4 eV.", "Spin–orbit coupling, which is left out, narrows the least direct gap by 0.16 eV, and may move the onsets by as much.", "The remaining notes are on the crystal's structure and ground state.", "Learned potentials relaxed some other structures of this formula and put them higher, and DFT didn't calculate them, so one may still be lower."]}, "run_times": {"this_property": ["HSE06 single point with band energies (9 atoms, 3×3×3 k-mesh, bands at 6 k-points): 17 s on 16 vCPUs (AMD EPYC).", "r²SCAN+rVV10 single point with independent-particle optics (9 atoms, 80 k-points, 97 bands, k·p interpolation between the k-points): 37 s on 4 vCPUs (AMD EPYC).", "r²SCAN+rVV10 single point with independent-particle optics (9 atoms, 80 k-points, 1 k-point for the optics, 29 empty bands): 21 s on 4 vCPUs (AMD EPYC).", "Together these used 8.4 vCPU-minutes."]}}